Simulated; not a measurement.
{"material": "amorphous As₃₃S₃₉Se₂₈", "family": "infrared chalcogenide glasses", "design": {"base": "Se", "second": "As", "second_percent": 33, "third": "S", "third_percent": 39, "fourth": null, "fourth_percent": 0}, "nominal_atomic_percent": {"As": 33.0, "S": 39.0, "Se": 28.0}, "method": "One cell of this glass, which learned potentials quenched from the melt and DFT then relaxed. One cell's values scatter about the glass's. The melts were cooled under a load, which was chosen to bring six trial glasses near their measured densities. So fast a quench leaves more disorder than a real glass has, and the composition may really crystallise or unmix. VASP then calculated the cells in r²SCAN+rVV10 at one k-point, without spin. A cell counts as relaxed if no force is over 0.15 eV/Å. A learned potential proposes how the ions follow a strain or a field, and directions in which it slides are pinned. That can leave one cell's modulus a fifth too high. The moduli are Voigt's averages, an upper bound. Neighbours are counted within 0.4 Å of the sum of their covalent radii but not across four-membered rings, and their means are over the atoms. The mean bond length averages each kind of bond's median. The formation energy is from the elements' crystals and molecules, whose runs had their own cutoff and k-meshes, with no correction. The electrons' responses are plain r²SCAN's. The spectrum is of independent electrons on a finer mesh, with the empty bands raised by HSE06's shift. Tauc's line is fitted where α is 100,000 to 400,000 per cm. The index is at 1550 nm, from that spectrum alone. The index leaves out the defects' absorption, below the Tauc gap or under 0.25 eV in r²SCAN. A nearly gapless cell's index can be a fifth from the others'.", "check_against_measurements": {"summary": "Against measurements on chalcogenide films and glasses, this method's mean error, and its root-mean-square error in a change, were: density 3% low and 4% (32 cases, and 1 with no value); Young's modulus 14% low and 20% (32 cases); index 7% high and 11% (18 cases); dielectric constant κ 4% high and 24% (8 cases, and 2 with no value); Tauc gap 22% low and 29% (27 cases). Over amorphous materials of all sorts, they were 1% high and 2% for 50 bond lengths, and 1% high and 13% for 53 coordination numbers. Between like materials the Tauc gap did no better than predicting no change. There were too few cases to judge dielectric constant κ. No formation energy or thermal conductivity was compared.", "properties": {"density": {"bar": "met", "least_change_taken_as_resolved": "10%"}, "Young's modulus": {"bar": "missed, with an error in a change of 20%, against a bar of 13% and 44% for predicting no change", "least_change_taken_as_resolved": "22%"}, "refractive index": {"bar": "missed, with an error in a change of 11%, against a bar of 3.5% and 22% for predicting no change", "least_change_taken_as_resolved": "13%"}, "mean bond length": {"bar": "missed, with an error in a change of 2.7% among films, against a bar of 2% and 22% for predicting no change", "least_change_taken_as_resolved": "4%"}, "mean coordination number": {"bar": "missed, with an error in a change of 13% (15% among films), against a bar of 10% and 69% for predicting no change", "least_change_taken_as_resolved": "17%"}}, "failed": {"Tauc gap, between like materials": "an error in a change of 29%, against a bar of 9% and 24% for predicting no change"}}, "atoms_in_the_cell": {"As": 34, "S": 40, "Se": 29}, "density_g_per_cm3": 3.463, "youngs_modulus_gpa": 12.625, "mean_coordination": 2.33, "mean_bond_length_angstrom": 2.32, "formation_energy_ev_per_atom": -0.034, "bulk_modulus_gpa": 10.911, "shear_modulus_gpa": 4.829, "failures": [], "structure_from_the_learned_potential": {"cubic_cell_side_angstrom": 14.124, "positions_angstrom": {"As": [[2.505, 10.791, 9.44], [1.091, 0.933, 13.249], [4.697, 6.251, 0.432], [8.22, 1.426, 9.175], [5.129, 5.942, 3.904], [13.097, 10.038, 12.497], [4.417, 12.331, 0.038], [13.018, 2.909, 5.303], [9.782, 10.762, 3.463], [11.241, 3.945, 7.63], [11.124, 8.306, 2.059], [5.892, 3.894, 10.062], [12.263, 9.765, 6.006], [5.093, 3.079, 14.014], [6.051, 9.317, 1.013], [3.322, 13.19, 3.592], [12.531, 6.574, 13.389], [8.211, 6.6, 8.897], [8.056, 7.598, 3.53], [11.231, 13.061, 11.918], [4.425, 0.369, 8.751], [1.376, 10.126, 4.033], [8.693, 2.109, 5.788], [5.621, 11.537, 7.326], [5.31, 9.826, 10.365], [9.965, 3.207, 2.899], [2.289, 6.906, 4.294], [8.024, 1.512, 0.005], [0.604, 12.042, 0.396], [10.413, 12.284, 8.831], [2.547, 2.013, 11.512], [8.825, 9.575, 10.137], [12.824, 3.493, 13.882], [0.808, 1.374, 2.599]], "S": [[4.205, 4.811, 12.838], [0.693, 3.49, 6.563], [14.01, 3.313, 3.292], [6.631, 12.568, 0.582], [1.782, 6.008, 10.047], [13.091, 0.649, 5.767], [11.028, 10.929, 12.733], [4.106, 10.476, 1.299], [6.998, 1.384, 2.041], [3.518, 10.72, 11.454], [3.979, 9.26, 8.629], [10.342, 4.268, 9.747], [1.586, 2.46, 0.716], [1.133, 12.348, 3.663], [10.805, 10.067, 9.174], [9.302, 7.856, 0.707], [12.899, 13.437, 0.729], [3.864, 13.012, 7.156], [11.521, 6.24, 7.624], [13.36, 9.413, 4.026], [9.269, 12.93, 10.736], [6.193, 11.79, 9.484], [9.855, 1.273, 7.587], [4.211, 8.028, 3.875], [7.556, 10.917, 3.913], [0.25, 11.938, 12.274], [9.968, 12.608, 2.214], [10.198, 1.391, 4.256], [0.273, 2.257, 8.141], [11.177, 4.799, 12.996], [7.272, 3.525, 13.466], [13.498, 6.49, 7.941], [3.611, 13.881, 1.442], [7.694, 8.751, 8.315], [0.526, 0.481, 7.132], [7.256, 3.307, 8.364], [2.7, 7.234, 0.739], [7.22, 10.818, 13.845], [3.989, 2.085, 7.36], [1.614, 10.034, 6.297]], "Se": [[8.291, 6.089, 1.607], [0.671, 9.275, 9.813], [14.001, 11.165, 7.018], [10.834, 11.657, 5.486], [7.049, 6.332, 5.305], [9.401, 7.359, 10.868], [9.895, 2.359, 10.703], [7.47, 13.001, 6.802], [1.733, 7.809, 11.314], [2.364, 0.096, 10.067], [12.485, 13.001, 9.83], [10.222, 1.963, 0.831], [13.819, 5.396, 9.942], [5.675, 7.955, 13.181], [12.592, 6.465, 1.68], [2.045, 5.68, 2.164], [3.522, 5.232, 5.544], [4.698, 1.316, 12.388], [7.092, 12.994, 4.493], [13.831, 9.825, 0.689], [7.511, 3.296, 2.978], [2.733, 1.341, 4.094], [12.111, 13.017, 2.721], [10.356, 7.402, 4.203], [3.738, 3.663, 8.852], [13.247, 1.856, 12.137], [9.515, 4.387, 6.033], [0.328, 5.152, 13.178], [5.944, 6.266, 9.66]]}}, "structure_relaxed_by_dft": {"cubic_cell_side_angstrom": 14.317, "positions_angstrom": {"As": [[2.156, 11.056, 10.006], [0.851, 0.955, 13.162], [4.639, 6.125, 0.402], [8.497, 1.582, 9.153], [5.344, 6.128, 3.673], [13.554, 9.977, 13.152], [4.884, 12.41, 0.177], [13.346, 3.222, 5.2], [10.835, 11.14, 4.009], [11.511, 4.575, 8.487], [10.88, 8.647, 1.454], [6.059, 3.648, 10.198], [13.376, 9.923, 6.398], [4.779, 2.988, 14.195], [5.615, 9.181, 1.35], [3.294, 13.346, 3.34], [12.417, 6.49, 13.023], [7.927, 6.748, 9.111], [8.172, 7.648, 3.158], [11.77, 12.639, 11.69], [4.341, 0.437, 8.941], [1.761, 10.217, 3.791], [9.165, 2.996, 6.022], [5.673, 11.759, 7.789], [5.069, 10.11, 10.813], [9.694, 3.536, 2.752], [2.396, 6.168, 4.637], [7.721, 1.365, 0.24], [0.067, 12.722, 0.494], [10.616, 12.54, 8.587], [2.363, 2.079, 11.538], [8.7, 9.889, 9.977], [12.886, 3.406, 14.03], [0.663, 1.457, 2.395]], "S": [[3.986, 4.767, 13.001], [1.063, 3.425, 6.203], [14.16, 3.455, 3.083], [6.745, 12.366, 1.536], [2.335, 6.465, 10.105], [13.08, 0.968, 5.662], [11.44, 10.453, 12.386], [3.907, 10.639, 1.23], [6.853, 1.329, 2.34], [3.28, 10.928, 11.975], [3.708, 9.64, 9.083], [9.994, 4.659, 10.185], [1.435, 2.464, 0.453], [1.213, 12.435, 3.633], [10.231, 10.298, 8.384], [9.201, 7.715, 0.156], [12.364, 13.853, 0.452], [3.916, 13.203, 7.378], [12.235, 6.743, 8.738], [14.071, 9.28, 4.353], [9.73, 12.946, 10.69], [6.016, 12.102, 9.98], [10.144, 1.651, 7.564], [3.968, 7.767, 4.491], [8.709, 10.687, 4.773], [0.203, 12.003, 12.637], [10.269, 13.151, 3.181], [10.391, 2.056, 4.352], [0.593, 2.294, 7.837], [11.101, 4.694, 13.484], [7.009, 3.349, 13.769], [14.03, 6.301, 7.851], [3.513, 13.913, 1.123], [7.102, 8.853, 8.671], [0.389, 0.512, 6.847], [7.385, 3.381, 8.389], [2.783, 7.304, 0.978], [7.319, 10.62, 0.658], [4.141, 2.142, 7.467], [2.55, 10.142, 5.936]], "Se": [[8.232, 6.081, 1.27], [0.357, 9.402, 10.312], [1.024, 11.259, 7.019], [12.14, 11.973, 5.912], [7.371, 6.292, 4.985], [9.523, 7.701, 10.648], [9.865, 2.609, 10.914], [7.564, 13.187, 7.203], [1.459, 7.798, 11.623], [2.166, 0.2, 10.047], [12.888, 12.479, 9.538], [9.941, 1.993, 0.904], [0.744, 5.123, 9.431], [5.564, 8.022, 13.539], [12.833, 7.302, 0.959], [1.743, 5.836, 2.226], [4.141, 4.483, 4.923], [4.433, 1.28, 12.5], [7.52, 12.533, 4.938], [13.666, 10.556, 1.213], [7.254, 3.34, 3.101], [2.603, 1.291, 3.815], [12.237, 14.002, 2.657], [10.526, 7.535, 3.584], [3.992, 3.823, 8.873], [13.198, 1.916, 12.099], [10.256, 5.141, 6.498], [0.09, 5.158, 13.308], [6.268, 5.992, 10.715]]}}, "run_times": ["melt and quench on a learned NEP in LAMMPS, and an anneal on PET-MAD-S 1.6, 6 runs (97 to 103 atoms): 1,103 to 1,350 s each on 4 vCPUs (AMD EPYC).", "r²SCAN+rVV10 relaxation in VASP, 6 runs (97 to 103 atoms): 967 to 2,750 s each on 16 vCPUs (AMD EPYC, Intel Xeon).", "r²SCAN response to a field in VASP, 2 runs (97 atoms): 1,512 to 1,513 s each on 16 vCPUs (Intel Xeon).", "r²SCAN+rVV10 force constants in VASP, 2 runs (97 atoms): 430 to 826 s each on 16 vCPUs (AMD EPYC, Intel Xeon).", "r²SCAN+rVV10 elastic constants in VASP, 5 runs (97 to 103 atoms): 663 to 1,364 s each on 16 vCPUs (AMD EPYC, Intel Xeon).", "HSE06 levels in VASP, 4 runs (97 to 103 atoms): 187 to 1,607 s each on 16 vCPUs (AMD EPYC, Intel Xeon).", "r²SCAN optical spectrum in VASP, 4 runs (97 to 103 atoms): 372 to 842 s each on 16 vCPUs (AMD EPYC, Intel Xeon).", "r²SCAN response to a field in VASP, with no result, 2 runs: 74 to 167 s each on 16 vCPUs (AMD EPYC, Intel Xeon).", "r²SCAN+rVV10 elastic constants in VASP, with no result: 416 s on 16 vCPUs (AMD EPYC)."]}